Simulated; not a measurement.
{"formula": "Zn2NiV3O8", "space_group": "C2", "property": "phonon spectrum", "method": {"name": "harmonic phonons by finite displacements in r²SCAN+U", "program": "The DFT code for the forces and phonopy 4.13 for the dynamical matrices, with our own scripts for the force constants, their interpolation and the sums", "known_error": "In our tests of r²SCAN on magnetic insulators, mostly with a U, the highest optical frequency at Γ, without any longitudinal shift, was typically 1% from the measured one and at worst 35% (17 crystals), and the entropy, which lacks the spins' part, up to 22% too low (4). Those tests had phonopy's usual interpolation, and not this one, which hasn't been tested against measurement. It's least sure for the softest sound waves, which it can make too stiff or too soft, and so for the displacements, above all in layers, chains or molecules."}, "notes": ["The force constants are from frozen waves at 6 distinct wavevectors, on a superlattice that is at least 11 Å across.", "The LO–TO splitting is from Born charges and ε∞ found by perturbation theory with PBEsol+U, on the crystal as relaxed in PBEsol+U, with a U of 6.2 eV on Ni and 2.4 eV on V, so the longitudinal modes and the highest frequency are less sure than the rest.", "The optical frequencies at Γ are without the shift of the longitudinal modes.", "The sums over the modes are given whether or not the crystal survives to each temperature, and leave out anharmonicity, thermal expansion and the spins' part.", "An instability between the calculated wavevectors could be missed, as could a weak one to a uniform strain.", "The Debye temperature is that of a Debye spectrum with the same mean frequency, and can lie far from the usual one, which rests on the sound waves.", "Wavevectors q are in the reciprocal axes of the conventional cell.", "The remaining notes are on the crystal's structure and ground state.", "The crystal's structure is within 0.1 Å of space group C2/m.", "In our tests on oxides, the gap in r²SCAN with a U missed measured ones by 0.5 eV on average, and was about as often too wide as too narrow.", "r²SCAN+U can choose the wrong magnetic order, or give one to a crystal that really has none.", "With a U, an order of the d orbitals can distort a crystal far more than it really does."], "caution": "Some of these results are doubtful; see the notes after them.", "values": {"has_imaginary_modes": false, "highest_frequency_cm-1": 717, "optical_frequencies_at_gamma_cm-1": [120, 145, 157, 166, 173, 175, 179, 184, 188, 222, 233, 306, 318, 324, 326, 346, 356, 367, 372, 384, 386, 391, 405, 413, 427, 438, 463, 473, 474, 481, 490, 558, 581, 583, 597, 602, 609, 658, 690], "highest_longitudinal_frequency_at_gamma_cm-1": 697, "frequencies_at_zone_boundary_cm-1": {"q = (0, 0, 1/2)": [88, 89, 116, 124, 134, 150, 167, 176, 196, 214, 223, 227, 230, 238, 247, 302, 304, 329, 351, 368, 370, 380, 385, 389, 392, 409, 421, 433, 459, 460, 478, 491, 501, 525, 570, 574, 590, 590, 597, 608, 675, 717], "q = (1/2, 1/2, 0)": [93, 98, 110, 125, 133, 153, 159, 173, 190, 203, 219, 231, 238, 261, 272, 293, 305, 324, 332, 358, 369, 372, 383, 398, 415, 421, 432, 438, 452, 456, 470, 504, 511, 536, 561, 564, 581, 587, 619, 645, 650, 691], "q = (1, 0, 1/2)": [94, 97, 112, 114, 139, 153, 159, 159, 185, 198, 207, 250, 262, 264, 274, 283, 288, 345, 347, 360, 366, 373, 386, 388, 405, 418, 436, 438, 440, 473, 480, 505, 519, 529, 549, 572, 580, 585, 610, 626, 647, 691], "q = (1/2, 1/2, 1/2)": [100, 116, 136, 141, 149, 164, 167, 176, 195, 209, 217, 232, 249, 255, 268, 275, 289, 305, 334, 338, 370, 383, 394, 409, 416, 419, 422, 438, 444, 452, 476, 515, 531, 546, 551, 561, 581, 588, 615, 636, 657, 665], "q = (1, 0, 0)": [100, 112, 117, 138, 141, 161, 162, 176, 199, 211, 225, 232, 234, 261, 277, 293, 306, 319, 350, 366, 368, 383, 385, 413, 421, 425, 430, 443, 446, 463, 471, 505, 521, 554, 555, 564, 579, 602, 610, 625, 650, 655]}, "dispersion_cm-1": {"(ζ, 0, 0)": {"ζ = 0": [0, 0, 0, 145, 146, 165, 166, 173, 175, 179, 184, 188, 222, 233, 306, 318, 326, 334, 347, 365, 367, 374, 384, 391, 401, 410, 426, 438, 463, 469, 473, 480, 490, 495, 558, 581, 597, 600, 608, 652, 671, 690], "ζ = 1/2*": [70, 78, 121, 131, 146, 150, 159, 173, 181, 185, 197, 211, 233, 248, 302, 303, 319, 345, 348, 353, 373, 376, 384, 402, 406, 418, 434, 441, 450, 468, 477, 486, 506, 511, 565, 575, 591, 598, 604, 638, 653, 687], "ζ = 1": [100, 112, 117, 138, 141, 161, 162, 176, 199, 211, 225, 232, 234, 261, 277, 293, 306, 319, 350, 366, 368, 383, 385, 413, 421, 425, 430, 443, 446, 463, 471, 505, 521, 554, 555, 564, 579, 602, 610, 625, 650, 655]}, "(0, ζ, 0)": {"ζ = 0": [0, 0, 0, 120, 153, 157, 170, 173, 175, 179, 184, 188, 222, 249, 306, 319, 324, 327, 346, 356, 367, 372, 386, 390, 404, 405, 413, 427, 463, 467, 474, 477, 481, 553, 563, 583, 588, 601, 609, 649, 658, 690], "ζ = 1/2*": [84, 96, 135, 136, 144, 156, 158, 174, 180, 192, 209, 225, 240, 271, 279, 296, 297, 328, 336, 341, 368, 371, 398, 411, 414, 421, 424, 429, 449, 458, 471, 507, 507, 549, 559, 575, 579, 589, 622, 636, 645, 682], "ζ = 1": [100, 112, 117, 138, 141, 161, 162, 176, 199, 211, 225, 232, 234, 261, 277, 293, 306, 319, 350, 366, 368, 383, 385, 413, 421, 425, 430, 443, 446, 463, 471, 505, 521, 554, 555, 564, 579, 602, 610, 625, 650, 655]}, "(0, 0, ζ)": {"ζ = 0": [0, 0, 0, 129, 145, 161, 166, 173, 175, 179, 184, 188, 222, 233, 317, 318, 326, 329, 347, 359, 367, 372, 384, 387, 391, 406, 413, 438, 463, 473, 474, 479, 490, 490, 558, 581, 592, 597, 606, 644, 690, 697], "ζ = 1/4*": [55, 56, 120, 133, 146, 153, 157, 169, 176, 186, 194, 197, 231, 237, 306, 310, 313, 338, 345, 357, 371, 375, 382, 388, 393, 408, 417, 436, 461, 468, 476, 483, 494, 507, 562, 583, 587, 594, 601, 628, 681, 710], "ζ = 1/2": [88, 89, 116, 124, 134, 150, 167, 176, 196, 214, 223, 227, 230, 238, 247, 302, 304, 329, 351, 368, 370, 380, 385, 389, 392, 409, 421, 433, 459, 460, 478, 491, 501, 525, 570, 574, 590, 590, 597, 608, 675, 717]}}, "density_of_states": {"bin_width_cm-1": 40, "percent_of_modes": [0, 1, 4, 9, 10, 6, 5, 6, 6, 9, 10, 7, 4, 5, 8, 4, 4, 2]}, "mean_frequency_cm-1": 365, "mean_frequency_by_element_cm-1": {"Zn": 188, "Ni": 227, "V": 284, "O": 457}, "debye_temperature_of_the_mean_frequency_K": 700, "widest_gap_cm-1": 0, "zero_point_energy_meV_per_atom": 67.9, "vibrational_free_energy_meV_per_atom": {"50 K": 68, "100 K": 67, "200 K": 59, "298 K": 45, "600 K": -36, "1000 K": -198}, "vibrational_entropy_J_per_K_mol_atoms": {"50 K": 0.7, "100 K": 3.5, "200 K": 10.8, "298 K": 17.6, "600 K": 32.6, "1000 K": 44.7}, "isochoric_heat_capacity_J_per_K_mol_atoms": {"50 K": 2.0, "100 K": 6.7, "200 K": 14.7, "298 K": 19.0, "600 K": 23.1, "1000 K": 24.3}, "isochoric_specific_heat_at_298_K_J_per_g_K": 0.565, "mean_on_site_force_constant_N_per_m": {"Zn": 169, "Ni": 210, "V": 300, "O": 214}, "rms_displacement_along_one_axis_at_298_K_Å": {"Zn": 0.074, "Ni": 0.067, "V": 0.066, "O": 0.072}, "rms_displacement_along_one_axis_at_0_K_Å": {"Zn": 0.041, "Ni": 0.039, "V": 0.039, "O": 0.052}, "rms_displacement_by_axis_at_298_K_Å": {"Zn": {"a": 0.074, "b": 0.074, "c": 0.073}, "Ni": {"a": 0.07, "b": 0.07, "c": 0.065}, "V": {"a": 0.068, "b": 0.064, "c": 0.065}, "O": {"a": 0.073, "b": 0.072, "c": 0.072}}}, "structure": {"cell": {"a": 10.137, "b": 5.954, "c": 5.983, "beta": 125.74}, "sites": [["Zn", "4c", 0.1253, 0, 0.8684], ["Ni", "2a", 0, 0.504, 0], ["V", "2b", 0, 0.4984, 0.5], ["V", "4c", 0.2485, 0.2563, 0.5005], ["O", "4c", 0.0071, 0.2751, 0.2668], ["O", "4c", 0.0109, 0.7312, 0.2722], ["O", "4c", 0.2349, 0.5071, 0.7251], ["O", "4c", 0.2482, 0.5055, 0.2801]], "relaxed_in": "r²SCAN+U (U = 2.4 eV on Ni and 1 eV on V)", "starting_structure": "a guess, made by putting other elements into another crystal's structure, and relaxing or resizing it with learned potentials"}, "ground_state": {"method": "r²SCAN+U", "program": "dft", "energy_above_hull_meV_per_atom": 0, "magnetic_order": "antiferromagnetic"}, "notes_on_the_results": {"notes": ["For the interpolation, each force constant, apart from the dipoles' part, which is summed by Ewald's method, is shared among its pair's periodic images, with weights that fall as the seventh power of their distance, and the shares are then adjusted to meet Born and Huang's conditions of rotational invariance and zero stress. That leaves the modes at the superlattice's own wavevectors as they were calculated.", "The zone's boundary is listed only where a wave doubles the cell. The softest mode there has 42% of its kinetic energy on V, 33% on Zn and 25% on O, and moves the atoms mostly along a. V moves furthest.", "The spectrum has no gap wider than 6 cm⁻¹.", "The forces are those of its calculated antiferromagnetic order at 0 K.", "Its d or f orbitals are ordered, and how its modes split depends on which of their states the search found.", "The dispersion's lines are in the reciprocal axes of the conventional cell, and run from Γ up to the wave that doubles the primitive cell. A point with * is interpolated, which is least sure for the lowest branches, and can make a real mode imaginary, or an imaginary one real. At ζ = 0 the longitudinal modes have their shift for that direction.", "The remaining notes are on the crystal's structure and ground state.", "The crystal's relaxation began in space group R-3m with 14 atoms in the primitive cell, and didn't keep that symmetry."]}, "run_times": {"this_property": ["r²SCAN+U single point, 193 runs (spin-polarised): from 41 s (28 atoms, 192 k-points) to 9.7 min (56 atoms, 96 k-points) on 16 vCPUs, summing to 13 h.", "PBEsol+U single point, 2 runs (28 atoms, 36 k-points, spin-polarised): 44 to 74 s each on 4 vCPUs (Intel Xeon).", "PBEsol+U single point, 2 runs (28 atoms, spin-polarised): 33 s (140 k-points) and 75 s (192 k-points) on 16 vCPUs (Intel Xeon).", "PBEsol+U search for the lowest filling of the orbitals (28 atoms, 8 k-points, spin-polarised, light settings): 1.8 min on 4 vCPUs (Intel Xeon).", "PBEsol+U relaxation (28 atoms, 72 k-points, spin-polarised, 7 steps): 76 s on 16 vCPUs (Intel Xeon).", "PBEsol+U single point with band energies, 3 runs (28 atoms, 140 k-points, spin-polarised): from 41 s (bands at 10 k-points) to 2.7 min (bands at 151 k-points) on 16 vCPUs (Intel Xeon), summing to 4.7 min.", "PBEsol+U DFPT permittivity and Born charges with their ground state (28 atoms, 140 k-points, further k-points of its own for the field's response, spin-polarised): 5.6 min on 16 vCPUs (Intel Xeon).", "phonopy, phonon spectrum and thermal properties from given force constants (14 atoms): 14 s on 4 vCPUs (AMD EPYC).", "phonopy, phonon spectrum and thermal properties from given force constants (14 atoms): 99 s on 1 vCPU (Intel Xeon).", "phonopy, phonon density of states from given force constants (14 atoms): 43 s on 1 vCPU (Intel Xeon).", "phonopy, phonon dispersion from given force constants (14 atoms): 1 s on 1 vCPU (Intel Xeon).", "Together these used 209 vCPU-hours."]}}